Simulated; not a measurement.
{"formula": "LuCoSn", "space_group": "Pnma", "property": "magnetocrystalline anisotropy and orbital moments", "method": {"name": "r²SCAN with spin–orbit coupling, in the projected form, by second variation, summed by tetrahedra, without the spins' canting", "program": "dft", "known_error": "On 20 ferromagnetic metals in our tests, given their measured structures and orders, it had the measured easy direction for 16 and the anisotropy constant within a factor of two for 10, but another order can reverse its sign. r²SCAN has no unique form for spins that can tilt. On 60 random magnets with small cells, in the DFT code but with smearing, older PAW data and coarser k-meshes, the spin–orbit part in its multicollinear form, which we trust less, differed from the projected form's by a median of 21%, and had the other sign for 6."}, "notes": ["In the calculated order, spins are parallel out to 3.34 Å, and opposed in all of the Co–Co pairs at 4.49 Å and in 2/3 at 4.52 Å. The real crystal's pattern can be another.", "The anisotropy is for 0 K, and includes the dipolar energy. We haven't tested the orbital moments against measurements.", "The remaining notes are on the crystal's structure and ground state.", "r²SCAN puts the magnetic metals Cr, Fe and Co too low in energy beside many of their compounds, so one that has been made can seem unstable, most of all where that element is among its competing phases.", "A non-collinear magnetic order, of which none was calculated, may be lower.", "r²SCAN can give a metal moments that are too large, or that the real one lacks, and can choose the wrong order."], "caution": "Some of these results are doubtful; see the notes after them.", "structure": {"cell": {"a": 7.114, "b": 4.528, "c": 7.39}, "sites": [["Lu", "4c", 0.0216, 0.25, 0.2153], ["Co", "4c", 0.341, 0.25, 0.9352], ["Sn", "4c", 0.2137, 0.25, 0.6023]], "relaxed_in": "r²SCAN", "starting_structure": "a calculated one from the Materials Project"}, "values": {"anisotropy_constant_MJ_per_m3": 0.05, "anisotropy_energy_meV_per_magnetic_atom": 0.018, "easy_axis": "c", "hard_axis": "b", "direction_is_clear_of_the_k_point_error": true, "orbital_moments_μB": {"spins along c": {"Lu": 0.007, "Co": 0.089}, "spins along a": {"Lu": -0.004, "Co": 0.09}}}, "ground_state": {"method": "r²SCAN", "program": "dft", "energy_above_hull_meV_per_atom": 5, "magnetic_order": "antiferromagnetic"}, "notes_on_the_results": {"notes": ["Spin–orbit coupling is added to the collinear state by second variation. In r²SCAN the spin moments within atomic spheres are Co ±1.54 μB.", "The easiest direction is c. Spins along a cost 0.0184 meV per magnetic atom more, and along b, the hardest, 0.1606. The barrier between the first two is K = 0.050 MJ/m³, to within about 0.018 from the k-points and how they are summed.", "In meV per magnetic atom, the energy along a less that along c is made of +0.0127 from spin–orbit coupling in second variation with smearing, +0.0131 from removing the smearing and −0.0074 from the dipolar fields between the atoms (without a sample's shape). Half the change in each element's spin–orbit energy is Lu +0.0030, Co −0.0737, Sn +0.0859. That splits what two elements cause together equally between them, and would add up to the first part if second order were exact. The shares leave out what removing the smearing adds, so they are at best a rough guide to which element causes the anisotropy.", "Orbital moments are means over a site's atoms, projected on orthogonalised (Löwdin) atomic orbitals, in second variation, and positive where parallel to the atom's spin.", "The elements' parts nearly cancel, so second variation may be far off a self-consistent result.", "The dipolar part is summed over the spin density of the run without spin–orbit coupling. It leaves out each atom's field on itself, taking an atom to be all the points that lie nearest to it. With touching spheres as the atoms, it would be −0.0077 meV per magnetic atom, in place of −0.0074.", "In its projected form, r²SCAN sees the spin density only along the direction that is being tested, so a tilt of the spins away from that direction has no exchange field. Symmetry lets the spins cant when they lie along some of these directions. The projected form leaves out the energy of that canting, which can exceed the whole anisotropy, and reverse its sign.", "The finest k-mesh has 2,000 points. The directions' energies are summed on it by tetrahedra, which have no smearing but converge more slowly with the k-mesh. The density, the spin and orbital moments and the elements' shares have a Gaussian smearing of 0.1 eV. The PAW data and the cutoff, of 561 eV, are the defaults of the DFT code."]}, "run_times": {"this_property": ["r²SCAN single point (12 atoms, 250 k-points, spin-polarised): 36 s on 16 vCPUs (Intel Xeon).", "NumPy and SciPy, dipolar sum over the spin density: 4 s on 16 vCPUs (Intel Xeon).", "r²SCAN single point with force-theorem magnetic anisotropy, continued from the converged state (12 atoms, 250 k-points, 2,000-point k-mesh for the non-self-consistent bands, spin-polarised): 5.2 min on 16 vCPUs (Intel Xeon).", "Together these used 94 vCPU-minutes."]}}